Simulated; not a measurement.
{"formula": "YMnF7", "space_group": "P2_1/c", "property": "band gap", "method": {"name": "HSE06, without phonons or spin–orbit coupling", "program": "dft", "known_error": "In our tests on 44 magnetic insulators of 3d metals, HSE06 missed the measured gap, mostly an edge of absorption, by 0.7 eV on average, and was usually too wide."}, "notes": ["Excitations within a partly filled d shell can absorb light far below this gap.", "Coordinates of k are in the reciprocal axes of the conventional cell.", "The remaining notes are on the crystal's structure and ground state.", "r²SCAN+U can choose the wrong magnetic order, or give one to a crystal that really has none."], "caution": "The crystal's structure or ground state is in some doubt; see the notes after the results.", "structure": {"cell": {"a": 8.622, "b": 5.317, "c": 11.582, "beta": 117.95}, "sites": [["Y", "4e", 0.1889, 0.238, 0.2637], ["Mn", "4e", 0.2744, 0.7417, 0.043], ["F", "4e", 0.0351, 0.6061, 0.7261], ["F", "4e", 0.0385, 0.7402, 0.953], ["F", "4e", 0.2603, 0.5551, 0.1693], ["F", "4e", 0.2729, 0.0224, 0.1302], ["F", "4e", 0.2808, 0.0458, 0.4608], ["F", "4e", 0.2924, 0.5695, 0.4207], ["F", "4e", 0.4887, 0.2291, 0.3633]], "relaxed_in": "r²SCAN+U (U = 1.7 eV on Mn)", "starting_structure": "a guess, made by putting other elements into another crystal's structure, and relaxing or resizing it with learned potentials"}, "values": {"band_gap_eV": 5.15, "gap_type": "direct", "valence_top_at": "zone-boundary point k = (0, 0.5, 0)", "conduction_bottom_at": "zone-boundary point k = (0, 0.5, 0)", "least_direct_gap_eV": 5.15, "sizes_of_the_largest_moments_within_atomic_spheres_μB": {"Mn": 2.51}}, "ground_state": {"method": "r²SCAN+U", "program": "dft", "energy_above_hull_meV_per_atom": 0, "band_gap_eV": 3.59, "magnetic_order": "antiferromagnetic", "kind_of_order_is_decided_in_this_method": false}, "notes_on_the_results": {"notes": ["The valence bands are as high at the zone-boundary point k = (0.5, 0, 0), to within 0.01 eV.", "The conduction bands are as low at the zone-boundary point k = (0.5, 0.5, 0), to within 0.01 eV.", "The remaining notes are on the crystal's structure and ground state.", "The magnetic order is undecided, since the lowest states are too close to rank with confidence.", "The gap depends on the order: in r²SCAN+U and on the same k-points, another state, with a net moment of 1.5 μB per formula unit, has a gap that is 0.09 eV narrower."]}, "run_times": {"this_property": ["HSE06 single point with band energies (36 atoms, 12 k-points, bands at 7 k-points, spin-polarised): 1.7 min on 16 vCPUs (AMD EPYC)."]}}